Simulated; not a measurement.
{"formula": "TaMnRu2", "space_group": "Fm-3m", "property": "Mössbauer parameters", "of": {"nucleus": "99Ru"}, "method": {"name": "r²SCAN", "program": "dft", "known_error": "In our tests its isomer shifts missed 11 measured ones by 0.06 mm/s on average, of a range of 1.9."}, "notes": ["The parameters are for atoms at rest. Velocities are for the γ ray of 89.4 keV. The coupling is eQVzz, for the excited level's tabulated quadrupole moment Q of +231 mb (Stone, IAEA, INDC(NDS)-0833, 2021).", "The hyperfine field rests on the calculated magnetic order, leaves out its orbital and dipolar parts, which can be as large, and isn't given as a value. In our tests on two oxides, with parallel spins, it was 0.9 and 2.9 times the measured one.", "The isomer shift is against Ru metal, from the density at the nucleus by a straight line that is fitted to the measured shifts of 11 sites. Four of those are complex ions, which we calculated in salts of our own choice. We haven't compared this nucleus's calculated couplings with measured ones.", "Spin–orbit coupling is left out, which can move the gradients at and beside Ta. In our tests it moved some heavy elements' by next to nothing, and Bi's in Bi₂Se₃ by over half.", "The gradients are those of the magnetic state, whose order, uneven filling of the orbitals or slight distortion can give a site a gradient or an asymmetry that the structure's symmetry forbids.", "The remaining notes are on the crystal's structure and ground state.", "r²SCAN can give a metal moments that are too large, or that the real one lacks, and can choose the wrong order."], "caution": "The crystal's structure or ground state is in some doubt; see the notes after the results.", "values": {"sites": {"Ru": {"isomer_shift_mm_per_s": -0.12, "quadrupole_coupling_mm_per_s": 0.11, "Vzz_1e21_V_per_m2": 1.44, "asymmetry": 0, "Vzz_axis": "along ⟨111⟩ (along its bonds to Mn and Ta)", "contact_hyperfine_field_T": null}}}, "structure": {"cell": {"a": 6.181}, "sites": [["Ta", "4a", 0, 0, 0], ["Mn", "4b", 0.5, 0.5, 0.5], ["Ru", "8c", 0.25, 0.25, 0.25]], "relaxed_in": "r²SCAN", "starting_structure": "a calculated one from the Open Quantum Materials Database"}, "ground_state": {"method": "r²SCAN", "program": "dft", "energy_above_hull_meV_per_atom": 0, "magnetic_order": "antiferromagnetic"}, "notes_on_the_results": {"notes": ["At Ru the calculation gives a contact hyperfine field of size 10.3 T.", "By Löwdin's projections, Ru's d orbitals hold 7.45 electrons, and dxy + dx²−y² − (dxz + dyz)/2 − dz² is +0.03, with z along the axis of Vzz. These counts move charge from anions to cations, so they compare only between sites with like neighbours, and to about 0.03 electron. A positive imbalance makes Vzz more positive, but uneven p orbitals, which aren't counted, often outweigh it.", "The structure's symmetry would allow no gradient at Ru, but the magnetic order, or a distortion too slight to be shown, breaks that symmetry.", "The remaining notes are on the crystal's structure and ground state.", "In its magnetic order, a distortion strains the crystal by up to 0.5% and shifts atoms by up to 0.01 Å, which is averaged out in the structure that is given."]}, "run_times": {"this_property": ["r²SCAN single point with electric field gradients, 2 runs (8 atoms, spin-polarised): 23 s (1,728 k-points) and 46 s (4,000 k-points) on 16 vCPUs (AMD EPYC).", "r²SCAN single point (8 atoms, 2,048 k-points, spin-polarised): 39 s on 16 vCPUs (AMD EPYC).", "Together these used 29 vCPU-minutes."]}}